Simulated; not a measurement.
{"formula": "SrCa2Cl6", "space_group": "P-31m", "property": "relaxed structure and formation energy", "method": {"name": "r²SCAN+rVV10", "program": "dft"}, "notes": ["A learned potential took the relaxation's first steps, and DFT finished it. No distortion of lower symmetry was looked for, except any that an order of spins or orbitals brings, so the crystal may be unstable against one.", "The hull is built from a list of measured and predicted phases of these elements, in the same method. Most of those were relaxed by a learned potential and then loosely by DFT, which in a few left the potential's cell as it was.", "The formation energy is relative to fcc Sr (ferromagnetic in r²SCAN+rVV10, unlike the real metal; the moments lower that metal by about 8 meV per Sr atom), fcc Ca and Cl₂ molecules.", "Our list of phases has no other structure of this formula, so none was compared.", "The gap of a halide in r²SCAN+rVV10 is typically 25 to 35% too narrow, by our tests."], "values": {"formation_energy_eV_per_atom": -2.818, "energy_above_hull_meV_per_atom": 31, "cohesive_energy_eV_per_atom": 4.4, "band_gap_eV": 6.14, "gap_is_direct": false, "least_direct_gap_eV": 6.22, "density_g_per_cm3": 2.43, "volume_Å3_per_atom": 28.87, "magnetic_order": "none", "dimensions_of_bonding": 3, "is_polar": false, "nearest_neighbours_Å": {"Ca–Cl": 2.72, "Sr–Cl": 2.9}, "neighbours": {"Sr": "6 Cl at 2.90 Å [SrCl₆ octahedron]", "Ca": "6 Cl at 2.72 Å [CaCl₆ octahedron, angles 85 to 93°]", "Cl": "2 Ca at 2.72 Å and 1 Sr at 2.90 Å"}, "lowest_mixture_of_other_formulas": [{"formula": "CaCl2", "space_group": "Pbca", "share_of_atoms": 0.667, "formation_energy_eV_per_atom": -2.808, "structure_is_by_analogy": true}, {"formula": "SrCl2", "space_group": "Pnma", "share_of_atoms": 0.333, "formation_energy_eV_per_atom": -2.932, "structure_is_by_analogy": true}], "energy_above_that_mixture_meV_per_atom": 31}, "structure": {"cell": {"a": 6.973, "c": 6.171}, "sites": [["Sr", "1a", 0, 0, 0], ["Ca", "2d", "1/3", "2/3", 0.5], ["Cl", "6k", 0.3482, 0, 0.2573]], "relaxed_in": "r²SCAN+rVV10", "before_relaxation": {"source": "a calculated one, made by putting other elements into a structure from the Materials Project or the Crystallography Open Database and relaxing it with the learned potential PET-OMat", "space_group": "P-31m", "cell": {"a": 7.055, "c": 6.343}, "sites": [["Sr", "1a", 0, 0, 0], ["Ca", "2d", "1/3", "2/3", 0.5], ["Cl", "6k", 0.3457, 0, 0.2618]]}}, "notes_on_the_results": {"notes": ["Through its 6 Cl, Sr shares corners with 12 Ca. Through its 6 Cl, Ca shares edges with 3 Ca, and corners with 6 Sr.", "The CaCl₂ in the mixture lies 10 meV per atom below a measured form, which is in space group Pnnm (COD 1011280).", "The SrCl₂ in the mixture lies 9 meV per atom below a measured form, which is in space group Fm-3m (COD 1541509).", "The relaxed crystal is itself among the listed phases, one from Alexandria.", "No moments survive from a start with parallel spins.", "The band gap is indirect, from Γ to M. The least direct gap lies at Γ."], "on_the_method": {"known_error": "On compounds with a large volume per atom in our tests, it missed measured formation enthalpies by 0.06 eV per atom and volumes by 1.7% on average. Its competing phases and elements may have used any of our builds. Put on one zero, their energies agreed within 0.13 meV per atom in nine of ten, but about one magnetic run in fifty ended in another state."}}, "run_times": {"relaxation_and_ground_state": ["The learned potential PET-MAD, first guess at the structure, which DFT may not use (9 atoms): 9 s on 4 vCPUs (Intel Xeon).", "r²SCAN+rVV10 single point, 2 runs (9 atoms): 12 s (4×4×4 k-mesh, spin-polarised) and 16 s (150 k-points) on 4 vCPUs (Intel Xeon).", "r²SCAN+rVV10 relaxation (9 atoms, 4×4×4 k-mesh, 5 steps): 11 s on 4 vCPUs (Intel Xeon).", "r²SCAN+rVV10 single point with band energies, 2 runs (9 atoms, 4×4×4 k-mesh): 9 s (bands at 9 k-points) and 27 s (bands at 49 k-points) on 4 vCPUs (Intel Xeon).", "Together these used 5.6 vCPU-minutes."]}}